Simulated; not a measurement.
{"formula": "BaCeCuS4", "space_group": "P2_1/m", "property": "plasma frequency and Fermi velocity", "method": {"name": "r²SCAN", "program": "The DFT code and BoltzTraP2 26.3.1", "known_error": "In our tests on 28 metals, its plasma frequencies missed the measured ones by 13% in the median and were mostly too high, most of all in the magnets Fe and FeSn, at 1.7 and 2.6 times the measured."}, "notes": ["BoltzTraP2 interpolated the bands from 468 irreducible k-points. The sums over the Fermi surface are at 300 K, without spin–orbit coupling. The plasma frequency is Drude's, unscreened. All electrons are taken to have one mean free path λ, which isn't calculated. Correlations that make electrons heavier are left out.", "Where Ce's 4f states lie at the Fermi level, their correlation can make the real velocity and plasma frequency far lower.", "The remaining notes are on the crystal's structure and ground state.", "r²SCAN leaves the 4f electron of trivalent Ce at the Fermi level, which can make an insulator a metal. A partly filled 4f shell has several states in r²SCAN, and a calculation can end in one that is up to 0.1 eV per atom above the lowest."], "caution": "Some of these results are doubtful; see the notes after them.", "structure": {"cell": {"a": 6.759, "b": 5.752, "c": 8.657, "beta": 107.29}, "sites": [["Ba", "2e", 0.2392, 0.25, 0.4388], ["Ce", "2e", 0.2349, 0.25, 0.9393], ["Cu", "2e", 0.7382, 0.25, 0.8211], ["S", "2e", 0.9245, 0.25, 0.0843], ["S", "2e", 0.9353, 0.25, 0.649], ["S", "4f", 0.4846, 0.5159, 0.7806]], "relaxed_in": "r²SCAN", "starting_structure": "a calculated one from the Alexandria database"}, "values": {"plasma_frequency_eV": 2.07, "rms_fermi_velocity_1e5_m_per_s": 4.59, "resistivity_times_mean_free_path_1e-16_ohm_m2": 54.0, "lowest_plasma_frequency_eV": 0.07, "highest_plasma_frequency_eV": 3.58, "resistivity_times_mean_free_path_along_best_axis_1e-16_ohm_m2": 18.1, "resistivity_times_mean_free_path_along_worst_axis_1e-16_ohm_m2": null}, "ground_state": {"method": "r²SCAN", "program": "dft", "energy_above_hull_meV_per_atom": 30, "magnetic_order": "none"}, "notes_on_the_results": {"notes": ["The plasma frequency is 3.58 eV along b, 0.14 at 16° from a and 0.07 at 16° from the normal to the ab plane, with a root mean square of 2.07. On their own k-mesh, these sums have 0.18 states per eV and atom at the Fermi level.", "The resistivity times λ is 18.1 × 10⁻¹⁶ Ω m² along b, 9100 at 13° from a and 34000 at 13° from the normal to the ab plane, with a harmonic mean of 54.0. A product of over 999 isn't given as a value, since it is only rough, and the k-mesh's noise can make it far too low.", "A plasma frequency under 0.2 eV may be mostly the k-mesh's noise.", "Its free electrons move almost only along one direction. Such a metal often opens a gap by a Peierls distortion, which needs a larger cell or less symmetry than the relaxation allows."]}, "run_times": {"this_property": ["r²SCAN single point with band energies, 5 runs (14 atoms, 150 k-points): from 21 s (bands at 74 k-points) to 66 s (bands at 320 k-points) on 16 vCPUs (Intel Xeon), summing to 2.8 min.", "BoltzTraP2, band interpolation and Boltzmann transport, 3 runs (14 atoms, 12 bands): from 5 s (74 irreducible k-points) to 7 s (468 irreducible k-points) on 4 vCPUs (AMD EPYC), summing to 17 s.", "Together these used 46 vCPU-minutes."]}}